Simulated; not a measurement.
{"material": "amorphous SnO₂", "defect": "holes trapped by the film itself, singly and as a closed-shell pair", "method": "These results are calculated by density functional theory, in the hybrid HSE06 unless a key names another functional. The film is modelled by 6 periodic cells, with no surface, which were chosen from 8 for a low energy and a wide gap. First the learned potential PET-MAD-S 1.6 quenched them from the melt at about 60 K/ps, with springs to keep hot anions from pairing. r²SCAN then aged each by keeping whichever of over 100 local disturbances lowered it, and r²SCAN+rVV10 relaxed it to zero stress. Plain r²SCAN then relaxed its atoms once more. Each site is one cell, with the deepest trap that was found in it at each charge. A pair can lie elsewhere than a single carrier, or switch several bonds, so U needn't be one trap's. Our plane-wave PAW DFT code relaxed each charge at fixed volume and spin, first in r²SCAN (500 eV) from distorted starts and from the neighbouring charges' structures, and then in HSE06 (450 eV) from the best of those, at the k-point (¼, ¼, ¼), with Γ too for the band edges. Spin–orbit coupling and zero-point motion are left out. Charged cells have Kumagai and Oba's correction, and vertical levels that of Gake et al., both in our own code, with the film's dielectric constants from perturbation theory in r²SCAN, at Γ in one to three of its cells.", "known_error": "In our tests, mostly on vacancies, H and main-group guests in oxides and nitrides, a site's thermodynamic level in HSE06 moved by 0.05 eV in VASP at the same structures (root mean square), by 0.2 in a cell four times as large, and by 0.2 with 60% more starts, which moved a mean of six sites by 0.1. Most hardly moved, and a few by 1 eV or more. Those starts moved HSE06's vertical levels by 0.4 eV, and formation energies in both HSE06 and r²SCAN by 0.2, apart from two sites in Si₃N₄. Where we compared them, HSE06's gaps of such cells lay from about 1.5 eV under measured ones (SiO₂ and AlN) to about 1 over (Nb₂O₅), so whether a level near an edge is in a real film's gap isn't settled.", "check_against_measurements": "In HSE06, eleven vertical levels in amorphous oxides were 0.9 eV from measured absorption, photoemission and detrapping energies (root mean square), which misses our bar of 0.6, though an absorption also has the attraction that these leave out. The error in a change was 1.2 eV, against 2.1 for predicting none. HSE06's thermodynamic levels in two silicate glasses failed against redox potentials in melts: under 80% of pairs were in order, and changes were worse than predicting none. A melt compensates each charge and these cells don't, and the errors follow the defect's charge, by about 1 eV for each unit.", "definitions": "A level is the Fermi level at which two relaxed charges are equal in energy, whatever barrier lies between them. A vertical level keeps the atoms of its first charge, and has no attraction between electron and hole. Each method's edges are its own highest filled and lowest empty levels of the same cell with nothing added. They can be tail states, and they and the film's own traps can lie on the miscoordinated atoms that a fast quench leaves. U is the level at which a charge gains an electron less that at which it loses one. A carrier counts as spread if under about half of it lies in a sphere of 15 atoms' volume. So small a cell can't hold a shallow, hydrogen-like state. A state with no unpaired electron is spin-restricted. Each method has its own state of each charge, which is the lowest that it found, except that one with a spread carrier has to be 0.7 eV lower to count. Charges that weren't tried can be lower, as the film itself can trap further carriers. A bond is any contact within 0.45 Å of the covalent radii's sum that no third atom bridges at over 80°. An atom's spin or share is that in its Voronoi cell.", "charges_tried": ["+2", "+1", "0"], "site": "6 of 6", "the_host_cells_atoms_by_number_of_bonds_in_r2scan": {"O": {"2": 8, "3": 61, "4": 1}, "Sn": {"5": 7, "6": 28}}, "structure_before_relaxing_made_from_the_r2scan_host": {"lattice_angstrom": [[11.036, -0.02, -0.331], [-0.02, 10.767, -0.171], [-0.331, -0.171, 11.378]], "positions_angstrom": {"O1": [4.85, 9.28, 6.89], "O2": [3.89, 9.91, 4.09], "O3": [2.71, 6.24, 3.47], "O4": [9.47, 9.41, 8.02], "O5": [6.16, 4.84, 8.57], "O6": [8.44, 7.43, 4.58], "O7": [1.76, 2.31, 2.91], "O8": [10.11, 1.2, 3.82], "O9": [5.57, 9.32, 1.49], "O10": [2.18, 9.19, 8.8], "O11": [1.41, 1.11, 9.73], "O12": [7.77, 2.54, 9.96], "O13": [6.33, 2.31, 7.04], "O14": [0.44, 9.58, 10.88], "O15": [3.7, 8.34, 10.75], "O16": [6.9, 0.8, 0.77], "O17": [3.95, 3.95, 4.07], "O18": [7.13, 0.04, 8.0], "O19": [1.82, 6.3, 9.83], "O20": [2.27, 10.71, 1.93], "O21": [5.94, 9.47, 9.78], "O22": [2.13, 7.87, 5.91], "O23": [10.85, 1.7, 0.72], "O24": [-0.2, 7.07, 3.4], "O25": [8.54, 2.58, 1.86], "O26": [10.04, 9.32, 5.06], "O27": [0.37, 2.41, 6.87], "O28": [5.15, 2.22, 10.38], "O29": [0.41, 4.64, 2.21], "O30": [4.96, 6.5, 1.28], "O31": [3.71, 0.07, 11.08], "O32": [8.27, 8.08, 1.56], "O33": [3.18, 2.52, 0.39], "O34": [0.71, 10.38, 7.2], "O35": [2.19, 5.55, 7.22], "O36": [7.56, 7.76, 10.46], "O37": [3.95, 7.14, 8.32], "O38": [6.51, 0.27, 5.11], "O39": [2.63, 3.28, 8.81], "O40": [7.45, 5.03, 0.3], "O41": [5.82, 8.35, 4.37], "O42": [4.09, 4.14, 6.58], "O43": [0.75, 4.85, 5.16], "O44": [4.21, 1.64, 5.51], "O45": [4.13, 0.46, 8.41], "O46": [6.8, 5.04, 5.98], "O47": [0.28, 3.77, 10.74], "O48": [0.1, 4.55, 8.33], "O49": [8.9, 5.67, 9.53], "O50": [8.75, 3.62, 7.44], "O51": [8.96, 1.18, 6.1], "O52": [8.42, 10.25, 10.65], "O53": [2.62, 5.11, 1.09], "O54": [7.68, 7.57, 7.45], "O55": [9.31, 3.83, 4.5], "O56": [1.39, 0.34, 4.61], "O57": [9.99, 1.33, 8.86], "O58": [6.19, 5.39, 3.31], "O59": [2.34, 7.82, 1.09], "O60": [9.43, 5.92, 6.42], "O61": [4.3, 4.95, 10.26], "O62": [8.78, 5.51, 2.22], "O63": [4.53, 6.48, 5.41], "O64": [-0.05, 7.38, 8.27], "O65": [10.6, 9.62, 1.99], "O66": [6.87, 2.84, 3.99], "O67": [7.91, 10.31, 2.98], "O68": [4.86, 1.07, 2.82], "O69": [10.82, 6.63, 0.1], "O70": [5.52, 3.57, 1.5], "Sn71": [4.28, 5.11, 2.45], "Sn72": [-0.12, 5.76, 9.91], "Sn73": [5.42, 0.49, 6.83], "Sn74": [8.78, 6.56, 0.27], "Sn75": [3.81, 5.01, 8.33], "Sn76": [3.31, 1.68, 9.77], "Sn77": [8.8, 1.57, 0.14], "Sn78": [7.35, 4.09, 2.28], "Sn79": [3.29, 6.45, 11.25], "Sn80": [0.55, 2.72, 8.95], "Sn81": [5.83, 10.04, 3.29], "Sn82": [1.43, 3.25, 1.09], "Sn83": [8.2, 1.77, 7.95], "Sn84": [-0.12, 0.58, 5.96], "Sn85": [6.14, 3.91, 10.3], "Sn86": [9.55, 7.96, 6.49], "Sn87": [3.93, 8.38, 5.34], "Sn88": [5.52, 3.35, 5.45], "Sn89": [7.88, 5.45, 7.72], "Sn90": [11.24, 10.25, 8.74], "Sn91": [9.36, 8.68, 3.19], "Sn92": [6.6, 6.61, 4.8], "Sn93": [8.15, 1.3, 4.24], "Sn94": [7.17, 9.48, 0.36], "Sn95": [10.37, 4.1, 6.19], "Sn96": [4.18, 9.2, 8.94], "Sn97": [2.78, 5.3, 5.3], "Sn98": [0.42, 0.61, 2.7], "Sn99": [1.91, 7.44, 7.88], "Sn100": [3.13, 1.02, 3.88], "Sn101": [5.05, 1.63, 0.93], "Sn102": [2.59, 9.67, 0.28], "Sn103": [7.71, 9.14, 8.89], "Sn104": [1.22, 6.54, 2.03], "Sn105": [10.31, 5.11, 3.42]}}, "gap_in_hse06_ev": 2.37, "gap_in_r2scan_ev": 1.29, "levels": [{"charges": "+2/+1", "above_valence_edge_in_hse06_ev": 1.69, "below_conduction_edge_in_hse06_ev": 0.68, "above_valence_edge_in_r2scan_ev": 0.6}, {"charges": "+1/0", "above_valence_edge_in_hse06_ev": 1.14, "below_conduction_edge_in_hse06_ev": 1.23, "above_valence_edge_in_r2scan_ev": 0.3}, {"charges": "+2/0", "above_valence_edge_in_hse06_ev": 1.42, "below_conduction_edge_in_hse06_ev": 0.96, "above_valence_edge_in_r2scan_ev": 0.45}], "vertical_levels": [{"from_charge": "+1", "to_charge": "0", "above_valence_edge_in_hse06_ev": 2.92, "below_conduction_edge_in_hse06_ev": -0.55, "notes_on_hse06": ["Here it lies within the conduction band."]}], "u_by_charge_in_hse06_ev": {"+1": -0.55}, "states_in_hse06": [{"charge": "+2", "unpaired_electrons": 0, "carriers": "bound", "lowest_of_the_charges_tried_at_fermi_levels": "below 1.42 eV", "correction_included_in_hse06_ev": 0.42, "new_bonds_between_anions": ["O9–O16 at 1.47 Å"], "trapped_pairs": [{"what": "two holes, in a new bond", "mainly_on": [{"atom": "O9", "bonds": "O at 1.47, Sn at 2.02 Å"}, {"atom": "O16", "bonds": "O at 1.47, Sn at 2.12, Sn at 2.17 Å"}]}], "unpaired_electrons_tried_in_either_method": [0], "starts": {"HSE06": 2, "r²SCAN": 11}, "largest_force_ev_per_angstrom": 0.016, "relaxed_positions_of_atoms_that_moved_over_0.15_angstrom": {"O4": [9.44, 9.65, 8.01], "O9": [5.82, 9.63, 1.26], "O10": [2.33, 9.12, 8.52], "O12": [7.66, 2.8, 9.82], "O13": [6.33, 2.31, 6.87], "O14": [0.47, 9.47, 10.77], "O16": [6.46, 0.09, 0.92], "O18": [7.08, 0.19, 8.1], "O19": [1.68, 6.36, 9.87], "O20": [2.11, 10.63, 1.95], "O21": [6.01, 8.94, 9.67], "O22": [2.24, 7.56, 5.85], "O23": [11.01, 1.84, 0.78], "O25": [8.28, 2.48, 1.28], "O29": [0.58, 4.63, 2.35], "O32": [8.31, 7.95, 1.82], "O34": [0.8, 10.62, 7.14], "O35": [2.18, 5.39, 7.29], "O36": [8.26, 8.23, 10.75], "O40": [7.34, 5.21, 0.3], "O41": [5.76, 8.24, 4.08], "O52": [8.41, 10.75, 10.66], "O54": [7.74, 7.64, 7.62], "O57": [9.83, 1.69, 9.08], "O60": [9.5, 6.04, 6.62], "O62": [8.93, 5.33, 2.12], "O64": [0.07, 7.86, 8.09], "O65": [10.18, 9.82, 1.87], "O69": [10.84, 6.54, 0.26], "Sn72": [-0.13, 5.57, 10.15], "Sn77": [9.35, 2.05, -0.38], "Sn78": [7.42, 4.02, 2.17], "Sn82": [1.56, 3.28, 1.19], "Sn83": [8.1, 1.92, 7.92], "Sn86": [9.46, 8.08, 6.58], "Sn90": [11.46, 9.88, 8.55], "Sn91": [9.49, 8.54, 3.35], "Sn94": [8.27, 9.79, 0.86], "Sn95": [10.37, 4.24, 6.28], "Sn96": [4.29, 9.04, 8.85], "Sn99": [1.94, 7.27, 7.87], "Sn103": [7.76, 9.33, 9.03]}}, {"charge": "+1", "unpaired_electrons": 1, "carriers": "bound", "correction_included_in_hse06_ev": 0.1, "atoms_with_most_spin": [{"atom": "O16", "spin": 0.55, "bonds": "Sn at 2.03, Sn at 2.06 Å"}, {"atom": "O9", "spin": 0.46, "bonds": "Sn at 1.99, Sn at 2.02 Å"}], "other_minima": [{"uncorrected_energy_over_this_in_hse06_ev": 0.38, "unpaired_electrons": 1}, {"uncorrected_energy_over_this_in_hse06_ev": 0.52, "unpaired_electrons": 1}, {"uncorrected_energy_over_this_in_hse06_ev": 0.68, "unpaired_electrons": 1}], "unpaired_electrons_tried_in_either_method": [1], "starts": {"HSE06": 6, "r²SCAN": 8}, "largest_force_ev_per_angstrom": 0.06, "relaxed_positions_of_atoms_that_moved_over_0.15_angstrom": {"O4": [9.46, 9.62, 7.95], "O10": [2.32, 9.13, 8.54], "O12": [7.62, 2.67, 9.83], "O14": [0.49, 9.44, 10.76], "O16": [6.62, 0.54, 1.16], "O19": [1.68, 6.36, 9.85], "O21": [5.99, 9.31, 9.82], "O22": [2.29, 7.59, 5.86], "O25": [8.34, 2.53, 1.3], "O29": [0.5, 4.65, 2.34], "O34": [0.79, 10.65, 7.17], "O35": [2.19, 5.41, 7.29], "O36": [7.91, 7.95, 10.49], "O40": [7.32, 5.16, 0.27], "O52": [8.28, 10.51, 10.62], "O55": [9.31, 3.99, 4.57], "O57": [9.8, 1.6, 9.1], "O60": [9.49, 6.04, 6.62], "O62": [8.87, 5.39, 2.11], "O64": [0.08, 7.85, 8.03], "O65": [10.46, 9.7, 1.94], "Sn72": [-0.12, 5.53, 10.13], "Sn77": [9.24, 1.81, -0.33], "Sn83": [8.1, 1.9, 7.92], "Sn90": [11.44, 9.88, 8.55], "Sn94": [7.33, 9.49, 0.37], "Sn99": [1.96, 7.29, 7.87], "Sn103": [7.76, 9.28, 8.88]}}, {"charge": "0", "unpaired_electrons": 0, "lowest_of_the_charges_tried_at_fermi_levels": "above 1.42 eV", "other_minima": [{"uncorrected_energy_over_this_in_hse06_ev": 0.12, "unpaired_electrons": 0}], "unpaired_electrons_tried_in_either_method": [0], "starts": {"HSE06": 2, "r²SCAN": 4}, "largest_force_ev_per_angstrom": 0.017}]}